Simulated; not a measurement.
{"formula": "RbCu2H3Se2O10", "space_group": "C2/m", "property": "electric field gradients and quadrupole couplings", "method": {"name": "r²SCAN+U (U = 3 eV on Cu)", "program": "dft", "known_error": "In our tests on 74 crystals, none a known magnet or with a U, 83 quadrupole couplings lay typically 10% from the measured ones, but small ones can be far off, and in four salts with nearly degenerate d orbitals Fe's Mössbauer splittings were mostly 1.6 to 3 times too large."}, "notes": ["The gradients are for atoms at rest. Vzz is the tensor's principal value of largest size. A coupling is the size of eQVzz/h, for the isotope's tabulated quadrupole moment Q (Stone, IAEA, INDC(NDS)-0833, 2021). A site's number counts its element's sites in the structure's order.", "The gradients are those of the magnetic state, whose order, uneven filling of the orbitals or slight distortion can give a site a gradient or an asymmetry that the structure's symmetry forbids. Where it makes a site's atoms differ, the largest is given. An NQR line leaves out the hyperfine field of that order, which would split it.", "Our tests had no ²H. Where water or a CH₃, NH₃ or NH₄ group turns, a measured coupling is an average, and can be far smaller.", "The remaining notes are on the crystal's structure and ground state.", "In our tests on ten oxides and oxychlorides of divalent Cu, the gap in r²SCAN with a U missed measured ones by 0.4 eV on average, and was from 1.0 too narrow to 0.4 too wide.", "r²SCAN+U can choose the wrong magnetic order, or give one to a crystal that really has none."], "caution": "Some of these results are doubtful; see the notes after them.", "values": {"sites": {"Rb": {"Vzz_1e21_V_per_m2": -2.08, "asymmetry": 0.46, "isotope": "87Rb", "quadrupole_coupling_size_MHz": 6.7, "highest_NQR_line_MHz": 3.46}, "Cu": {"Vzz_1e21_V_per_m2": -20.2, "asymmetry": 0.32, "Vzz_axis": "at 86° to its shortest bond (to O)", "isotope": "63Cu", "quadrupole_coupling_size_MHz": 108, "highest_NQR_line_MHz": 54.8}, "H1": {"Vzz_1e21_V_per_m2": -0.2, "asymmetry": 0.73, "isotope": "2H", "quadrupole_coupling_size_MHz": 0.014, "highest_NQR_line_MHz": 0.013}, "H2": {"Vzz_1e21_V_per_m2": 3.95, "asymmetry": 0.03, "isotope": "2H", "quadrupole_coupling_size_MHz": 0.273, "highest_NQR_line_MHz": 0.207}, "Se": {"Vzz_1e21_V_per_m2": -5.17, "asymmetry": 0.83}, "O1": {"Vzz_1e21_V_per_m2": 9.12, "asymmetry": 0.38, "isotope": "17O", "quadrupole_coupling_size_MHz": 5.65, "highest_NQR_line_MHz": 1.65}, "O2": {"Vzz_1e21_V_per_m2": 17.6, "asymmetry": 0.14, "isotope": "17O", "quadrupole_coupling_size_MHz": 10.9, "highest_NQR_line_MHz": 3.25}, "O3": {"Vzz_1e21_V_per_m2": 18.4, "asymmetry": 0.07, "isotope": "17O", "quadrupole_coupling_size_MHz": 11.4, "highest_NQR_line_MHz": 3.42}, "O4": {"Vzz_1e21_V_per_m2": 17.0, "asymmetry": 0.35, "isotope": "17O", "quadrupole_coupling_size_MHz": 10.5, "highest_NQR_line_MHz": 3.08}}}, "structure": {"cell": {"a": 9.136, "b": 6.482, "c": 8.059, "beta": 115.81}, "sites": [["Rb", "2a", 0, 0, 0], ["Cu", "4f", 0.25, 0.25, 0.5], ["H", "2c", 0, 0, 0.5], ["H", "4i", 0.1895, 0, 0.6993], ["Se", "4i", 0.4308, 0, 0.2235], ["O", "4i", 0.1486, 0, 0.566], ["O", "4i", 0.3161, 0, 0.3349], ["O", "4i", 0.3212, 0, 1.0025], ["O", "8j", 0.0465, 0.2893, 0.2826]], "relaxed_in": "r²SCAN+U (U = 3 eV on Cu)", "starting_structure": "a calculated one from the Materials Project"}, "ground_state": {"method": "r²SCAN+U", "program": "dft", "energy_above_hull_meV_per_atom": 0, "magnetic_order": "ferromagnetic", "kind_of_order_is_decided_in_this_method": false}, "notes_on_the_results": {"notes": ["By Löwdin's projections, Cu's d orbitals hold 9.22 electrons, and dxy + dx²−y² − (dxz + dyz)/2 − dz² is −0.69, with z along the axis of Vzz. These counts move charge from anions to cations, so they compare only between sites with like neighbours, and to about 0.03 electron. A positive imbalance makes Vzz more positive, but uneven p orbitals, which aren't counted, often outweigh it.", "Where the asymmetry is near 1, Vzz's sign and axis say little.", "The remaining notes are on the crystal's structure and ground state.", "The magnetic order is undecided, since the lowest states are too close to rank with confidence.", "The gap depends on the order: in r²SCAN+U and on the same k-points, another state, with opposed spins and no net moment, has a gap that is 0.26 eV wider.", "The electrons with a U may settle in several states, and this is the lowest that a search found in this cell."]}, "run_times": {"this_property": ["r²SCAN+U single point with electric field gradients (18 atoms, 192 k-points, spin-polarised): 37 s on 16 vCPUs (Intel Xeon).", "r²SCAN+U single point (18 atoms, 192 k-points, spin-polarised): 47 s on 16 vCPUs (Intel Xeon).", "Together these used 22 vCPU-minutes."]}}